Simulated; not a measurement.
{"formula": "NaTlOsBr6", "space_group": "P-31c", "property": "Mössbauer parameters", "of": {"nucleus": "189Os"}, "method": {"name": "r²SCAN+rVV10", "program": "dft", "known_error": "These runs use the DFT code's usual PAW data, as the ground state did."}, "notes": ["The parameters are for atoms at rest. Velocities are for the γ ray of 36.2 keV. The coupling is eQVzz, for the ground level's tabulated quadrupole moment Q of +860 mb (Stone, IAEA, INDC(NDS)-0833, 2021).", "The hyperfine field rests on the calculated magnetic order, leaves out its orbital and dipolar parts, which can be as large, and isn't given as a value. It has hardly been tested at this nucleus, and may be several times off.", "The isomer shift is against a source of ¹⁸⁹Ir, from the density at the nucleus by a straight line that is fitted to the measured shifts of 5 sites. So few sites, none of them in an alloy, make the known error itself unsure, and three of them are complex ions, which we calculated in salts of our own choice. We haven't compared this nucleus's calculated couplings with measured ones.", "Spin–orbit coupling is left out, which can move the gradients at and beside Tl and Os. In our tests it moved some heavy elements' by next to nothing, and Bi's in Bi₂Se₃ by over half.", "The gradients are those of the magnetic state, whose order, uneven filling of the orbitals or slight distortion can give a site a gradient or an asymmetry that the structure's symmetry forbids.", "The gradient at Os depends on how its open d shell is filled, which spin–orbit coupling, left out here, can change. In our tests on four salts of Fe with nearly degenerate d orbitals, the splittings were mostly 1.6 to 3 times too large.", "The remaining notes are on the crystal's structure and ground state.", "Without a U, the gap in r²SCAN+rVV10 of a compound with moments on an open d shell can be several times too narrow.", "With spin–orbit coupling a gap in r²SCAN+rVV10 is usually too narrow, so it needn't be nearer the real one than the gap without.", "The magnetic orders were compared without spin–orbit coupling, which is strong on Os, and can change which is lowest.", "r²SCAN+rVV10 can choose the wrong magnetic order, or give one to a crystal that really has none."], "structure": {"cell": {"a": 7.168, "c": 12.789}, "sites": [["Na", "2c", "1/3", "2/3", 0.25], ["Tl", "2b", 0, 0, 0], ["Os", "2d", "2/3", "1/3", 0.25], ["Br", "12i", 0.043, 0.3949, 0.6352]], "relaxed_in": "r²SCAN+rVV10", "starting_structure": "a calculated one from the Alexandria database"}, "values": {"sites": {"Os": {"isomer_shift_mm_per_s": 1.1, "quadrupole_coupling_mm_per_s": -26.35, "Vzz_1e21_V_per_m2": -37.0, "asymmetry": 0, "Vzz_axis": "along c", "contact_hyperfine_field_T": null}}}, "ground_state": {"method": "r²SCAN+rVV10", "program": "dft", "energy_above_hull_meV_per_atom": 75, "magnetic_order": "antiferromagnetic"}, "notes_on_the_results": {"notes": ["At Os the calculation gives a contact hyperfine field of size 34.9 T."]}, "run_times": {"this_property": ["r²SCAN+rVV10 single point with electric field gradients (18 atoms, 75 k-points, spin-polarised): 3.7 min on 4 vCPUs (Intel Xeon)."]}}